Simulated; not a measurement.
{"title": "Hydrogen transfer between ligands, on α-cristobalite SiO₂(101) with 4.9 single silanols per nm²: first Mo(NMe₂)₄ binds at O–H and loses NMe₂ as HNMe₂; and in this step one grafted NMe₂ takes a hydrogen from another and leaves as HNMe₂", "sort": "hydrogen transfer between ligands", "process": "Steps of this sort occur in a precursor's thermal decomposition, as in chemical vapour deposition. These molecules and this surface are one of many combinations that were calculated for comparison, and need not be a working process.", "equation": "O–Mo(NMe₂)₃* → O–Mo(NMe₂)(NMeCH₂)* + HNMe₂", "notation": "A star marks what is bound to the surface. The atoms before a grafted atom count the surface's hydrogens that its ligands have taken, and it may be bonded to more. NMe₂ is dimethylamido.", "surface": "α-cristobalite SiO₂(101) with 4.9 single silanols per nm², carrying the product of O–H* + Mo(NMe₂)₄ → O–Mo(NMe₂)₃* + HNMe₂. Its Mo atom is bonded to one O of the face's own", "molecules": ["Mo(NMe₂)₄, tetrakis(dimethylamido)molybdenum", "HNMe₂, dimethylamine"], "series": [{"series": "on α-cristobalite SiO₂(101) with 4.9 single silanols per nm²: first M(NMe₂)₄ binds at O–H and loses NMe₂ as HNMe₂; and in this step one grafted NMe₂ takes a hydrogen from another and leaves as HNMe₂", "what_changes": "the central atom M", "here": "Mo"}], "method": {"slab": "The slab was cut from the bulk crystal, with two sheets of tetrahedra. Its lowest layers are held at the bulk's places, and their cut bonds are capped with H. Its top was annealed with the learned potential PET-MAD-S 1.6, and r²SCAN+rVV10 then chose among several forms. The cell has r²SCAN+rVV10's own lattice constants. For this record DFT relaxed all but the 40 held atoms of the slab's 139 (MoSi₃₂C₆H₃₃N₃O₆₄), in a periodic cell of 12.86 by 12.86 Å at 99° (1.63 nm²) that is 25 Å high.", "dft": "Plane-wave PAW DFT in our DFT code, with a cutoff of 540 eV (around which the plane waves fade out), the Γ point alone, Gaussian smearing of 0.01 eV and a dipole correction. Each gas is one molecule in a box, at the same cutoff. Structures were converged on r²SCAN+rVV10's own forces, to 0.03 eV/Å unless a doubt says otherwise, by our optimiser, in which a learned potential only chooses the next point. Each energy is then a single point with a search for lower electronic states, magnetic ones included. The values in HSE06-D3(BJ), rev-vdW-DF2, RPBE and ωB97M-V are such single points on r²SCAN+rVV10's structures, and not those methods' own minima or saddles. RPBE has no dispersion term, so can put a state that dispersion binds, as it does a large adsorbed molecule, far too high.", "search": "Paths were searched with the potential PET-MAD (PET-MAD-S 1.6, learned from r²SCAN without spin), with D3(BJ) added. From 6 choices of reacting atoms it relaxed 224 poses with the bonds half made, tried to climb from 32 of them to saddles, and drove the bonds from 20 other starts, and found 51 paths, repeats included. A second learned potential made 181 further searches for saddles. The path that is given began as the second potential's proposal. 7 of the lowest paths were then tried in DFT. The record gives one that runs downhill from the gas if there is one, and otherwise the lowest, preferring those without side reactions. Each saddle has a negative curvature in DFT, and was followed down on both sides. A lower path, or another reaction altogether, may exist.", "clusters": "A value “on a cluster” is the slab's in ωB97M-V, plus the named method's less ωB97M-V's on C3H17MoN3O2Si, which is cut from each structure around the reacting atoms, with H on its 7 cut bonds. A gas is its own cluster. Those runs are our DFT code's, all-electron and scalar-relativistic, with the functionals in x2c-TZVPPall with added diffuse functions, and with no counterpoise correction. CCSD(T) is on restricted Hartree–Fock orbitals, with a frozen core and frozen natural orbitals, in x2c-TZVPPall, and MP2 adds the step to x2c-QZVPPall with diffuse functions, without extrapolating. Whatever the cluster leaves out, such as most of a molecule's binding by dispersion, stays the hybrid's. As a test of the cut, the change from r²SCAN+rVV10 to ωB97M-V in the barrier differs by 0.07 eV between cluster and slab, or 4% of that value.", "zero_point_terms": "They are harmonic, from the vibrations of 17 atoms at and around the reacting bonds, with all the others held. Each is for r²SCAN+rVV10's own states, and needn't suit a method whose value is between others.", "warnings": "The optimiser's points go through the program's interface for dynamics, which can warn of a trajectory's energy whenever the search jumps to an unrelated structure. A real change of electronic state at a given structure shows against its single point, and is then listed as a doubt."}, "known_errors": ["This sort of step hasn't been checked against measurements. Where 17 of our saddles' energies from the gas were set against experiments, mostly for small molecules on silicon and metals, r²SCAN+rVV10 was off by 0.38 eV on average (70% of their mean size), and too low in 16. On the same structures the error was 0.30 eV (55%) in rev-vdW-DF2, 0.28 eV (51%) in RPBE.", "In 97 random steps of this kind, searched with one potential, a second search with twice the tries found a path more than 0.1 eV lower, or one with no barrier, in 16, where barriers averaged 0.9 eV. Three slower ones hadn't ended, and neither search can find a mechanism that wasn't among its routes.", "On our structures, mostly of non-metals, VASP's single points repeated 133 of r²SCAN+rVV10's barriers to 0.008 eV on average (1% of their mean size), and 159 reaction energies to 0.012 eV (1%). A finer k-mesh moved such values by under 0.01 eV on average (under 1%), and by 0.17 eV at most.", "Energies are electronic ones, extrapolated to no smearing, with no zero-point, thermal or entropy terms and no spin–orbit coupling. They hold for this slab and coverage, and the slab's size wasn't varied for this case."], "doubts": ["Some of these results are doubtful; see the notes after them."], "reacting_bonds": {"site_and_mechanism": "from a CH₃ bonded to one N", "bonds_to_form": ["H120–N123", "Mo112–C115"], "bonds_to_break": ["C115–H120"], "bonds_free_to_break_or_stay": ["Mo112–N123"]}, "outcome": "One saddle was found on the path.", "values": [{"quantity": "barrier", "definition": "The energy of the saddle less that of the surface before the step. The path itself starts 0.10 eV above the latter, and no barrier between those two was calculated.", "eV": {"r²SCAN+rVV10": 1.5, "CCSD(T) on a cluster": 1.51, "HSE06-D3(BJ)": 1.68, "rev-vdW-DF2": 1.56, "RPBE": 1.98, "ωB97M-V": 1.49}, "agreement": "The slab's 4 methods with dispersion span 0.19 eV, or 13% of r²SCAN+rVV10's value.", "zero_point_term_to_add_eV": {"r²SCAN+rVV10": -0.12}}, {"quantity": "reverse barrier", "definition": "The energy of the saddle less that of the path's end.", "eV": {"r²SCAN+rVV10": 0.95, "CCSD(T) on a cluster": 1.19, "HSE06-D3(BJ)": 1.08, "rev-vdW-DF2": 0.88, "RPBE": 0.87, "ωB97M-V": 1.18}, "agreement": "The slab's 4 methods with dispersion span 0.30 eV, or 32% of r²SCAN+rVV10's value.", "zero_point_term_to_add_eV": {"r²SCAN+rVV10": -0.19}}, {"quantity": "largest rise", "definition": "Each method's own largest rise from one state to a later one, between the reactants and the products, among the states that it calculated. In r²SCAN+rVV10 it's from the surface before the step to the saddle.", "eV": {"r²SCAN+rVV10": 1.5, "CCSD(T) on a cluster": 1.51, "HSE06-D3(BJ)": 1.68, "rev-vdW-DF2": 1.62, "RPBE": 1.98, "ωB97M-V": 1.49}, "agreement": "The slab's 4 methods with dispersion span 0.19 eV, or 13% of r²SCAN+rVV10's value.", "zero_point_term_to_add_eV": {"r²SCAN+rVV10": -0.12}}, {"quantity": "reaction energy", "definition": "The energy of the products apart less that of the surface before the step. It's negative where the step releases energy. The surface after was relaxed from this path's end, and may not be in its lowest form.", "eV": {"r²SCAN+rVV10": 1.36, "CCSD(T) on a cluster": null, "HSE06-D3(BJ)": 1.36, "rev-vdW-DF2": 1.62, "RPBE": 0.84, "ωB97M-V": 1.4}, "agreement": "The slab's 4 methods with dispersion agree on the sign, and span 0.26 eV, or 19% of r²SCAN+rVV10's value. RPBE, without dispersion, has the same sign as r²SCAN+rVV10.", "zero_point_term_to_add_eV": {"r²SCAN+rVV10": -0.06}}, {"quantity": "reaction energy before anything leaves", "definition": "The energy of the path's end less that of the surface before the step.", "eV": {"r²SCAN+rVV10": 0.55, "CCSD(T) on a cluster": 0.32, "HSE06-D3(BJ)": 0.6, "rev-vdW-DF2": 0.67, "RPBE": 1.1, "ωB97M-V": 0.3}, "agreement": "The slab's 4 methods with dispersion agree on the sign, and span 0.37 eV, or 67% of r²SCAN+rVV10's value. RPBE, without dispersion, has the same sign as r²SCAN+rVV10.", "zero_point_term_to_add_eV": {"r²SCAN+rVV10": 0.07}}, {"quantity": "desorption energy of what leaves", "definition": "The energy of the products apart less that of the path's end. It includes the surface's relaxation afterwards, and no barrier to it was searched for.", "eV": {"r²SCAN+rVV10": 0.81, "CCSD(T) on a cluster": null, "HSE06-D3(BJ)": 0.76, "rev-vdW-DF2": 0.95, "RPBE": -0.26, "ωB97M-V": 1.1}, "agreement": "The slab's 4 methods with dispersion agree on the sign, and span 0.34 eV, or 42% of r²SCAN+rVV10's value. RPBE, without dispersion, has the opposite sign to r²SCAN+rVV10.", "zero_point_term_to_add_eV": {"r²SCAN+rVV10": -0.12}}], "rate_constants": {"about": "log₁₀ of rates in s⁻¹ over one saddle at one site, by harmonic transition-state theory. Each takes its method's energies, and r²SCAN+rVV10's quantum vibrations of the atoms that the zero-point terms cover, with those under 50 cm⁻¹ raised to that. The spread is that of the methods with dispersion. It isn't the whole error, since tunnelling, other paths, anharmonic motion and the other atoms' entropy are left out. None is given where a barrier is too low for the theory, or from a molecule that the method binds by under 3kT. They haven't been checked against measurements, and aren't rates of growth or etching.", "tables": [{"of": "From the surface before the step over the saddle.", "rates": [{"celsius": 100, "log10_per_second": {"r²SCAN+rVV10": -6.4, "CCSD(T) on a cluster": -6.6, "HSE06-D3(BJ)": -8.8, "rev-vdW-DF2": -7.2, "RPBE": -12.9, "ωB97M-V": -6.3}, "spread_in_decades": 2.5}, {"celsius": 200, "log10_per_second": {"r²SCAN+rVV10": -2.5, "CCSD(T) on a cluster": -2.6, "HSE06-D3(BJ)": -4.4, "rev-vdW-DF2": -3.1, "RPBE": -7.6, "ωB97M-V": -2.4}, "spread_in_decades": 2.0}, {"celsius": 300, "log10_per_second": {"r²SCAN+rVV10": 0.1, "CCSD(T) on a cluster": 0.0, "HSE06-D3(BJ)": -1.5, "rev-vdW-DF2": -0.4, "RPBE": -4.1, "ωB97M-V": 0.2}, "spread_in_decades": 1.7}, {"celsius": 400, "log10_per_second": {"r²SCAN+rVV10": 1.9, "CCSD(T) on a cluster": 1.8, "HSE06-D3(BJ)": 0.6, "rev-vdW-DF2": 1.5, "RPBE": -1.7, "ωB97M-V": 2.0}, "spread_in_decades": 1.4}]}, {"of": "Backwards from the path's end over the saddle. The molecule can desorb instead, so this doesn't rank gases by how readily they react.", "rates": [{"celsius": 100, "log10_per_second": {"r²SCAN+rVV10": 2.6, "CCSD(T) on a cluster": null, "HSE06-D3(BJ)": 0.7, "rev-vdW-DF2": 3.4, "RPBE": null, "ωB97M-V": -0.6}}, {"celsius": 200, "log10_per_second": {"r²SCAN+rVV10": 4.8, "CCSD(T) on a cluster": null, "HSE06-D3(BJ)": 3.4, "rev-vdW-DF2": 5.5, "RPBE": null, "ωB97M-V": 2.3}}, {"celsius": 300, "log10_per_second": {"r²SCAN+rVV10": 6.3, "CCSD(T) on a cluster": null, "HSE06-D3(BJ)": 5.1, "rev-vdW-DF2": 6.8, "RPBE": null, "ωB97M-V": 4.2}}, {"celsius": 400, "log10_per_second": {"r²SCAN+rVV10": 7.3, "CCSD(T) on a cluster": null, "HSE06-D3(BJ)": 6.3, "rev-vdW-DF2": 7.8, "RPBE": null, "ωB97M-V": 5.5}}]}]}, "notes": ["A separate search over sites and conformers found no product of this equation alone that lies more than 0.05 eV below this path's.", "CCSD(T) on a cluster gave no energy for the surface after the step. A closed shell or a doublet on the cluster can't stand for the slab's spin."], "states": {"about": "All of these are r²SCAN+rVV10's, unless a key names another method. An atom's number is its place in the cell, and a bonded neighbour is any atom within about 1.3 times the sum of the covalent radii, which at a saddle can be a mere contact. Energies count from the surface before the step, with any arriving gas far away. An imaginary wavenumber is from DFT's curvature along a direction that the optimiser's model gave, so its size is a lower limit. Stiff vibrations are the harmonic ones above 1300 cm⁻¹, of the atoms around the reacting bonds alone. Atoms' moments are Hirshfeld's. A slab's gap and edges are those of the whole thin slab at its k-points, surface states and underside included, so they aren't the material's own. Where a molecule has no bound empty level, its LUMO is a state of its box. The dipole is the whole cell's, and is positive where its positive end is on top.", "in_order": [{"state": "the surface before the step", "is": "a minimum", "energy_eV": 0.0, "lengths_Å": {"H120–N123": 2.67, "Mo112–C115": 3.02, "C115–H120": 1.09, "Mo112–N123": 1.9}, "bonded_neighbours_Å": {"Mo112": "N123 1.90, N114 1.93, N132 1.96, O98 1.93", "C115": "H120 1.09, H119 1.10, H121 1.10, N114 1.46", "H120": "C115 1.09", "N123": "C122 1.45, C124 1.46, Mo112 1.90"}, "bader_charges_e": {"Mo112": 1.92, "C115": 0.37, "H120": 0.01, "N123": -1.08}, "gap_eV": {"r²SCAN+rVV10": 1.62, "HSE06-D3(BJ)": 2.92}, "band_edges_from_the_vacuum_eV": {"r²SCAN+rVV10": {"highest_filled": -3.18, "lowest_empty": -1.56}, "HSE06-D3(BJ)": {"highest_filled": -4.09, "lowest_empty": -1.17}}, "dipole_e_Å": 0.56}, {"state": "the path's start", "is": "a minimum", "energy_eV": 0.1, "lengths_Å": {"H120–N123": 2.48, "Mo112–C115": 2.99, "C115–H120": 1.09, "Mo112–N123": 1.91}}, {"state": "the saddle", "is": "a saddle", "energy_eV": 1.5, "lengths_Å": {"H120–N123": 1.37, "Mo112–C115": 2.28, "C115–H120": 1.39, "Mo112–N123": 2.14}, "angles_deg": {"C115–H120–N123": 154, "Mo112–N123–H120": 62, "H120–C115–Mo112": 57, "N123–Mo112–C115": 75}, "imaginary_wavenumber_per_cm": 1396, "bonded_neighbours_Å": {"Mo112": "N114 1.90, N132 1.98, N123 2.14, H120 1.93, O98 1.96, O105 2.50, C115 2.28", "C115": "H119 1.10, H121 1.10, H120 1.39, N114 1.43, Mo112 2.28", "H120": "C115 1.39, Mo112 1.93", "N123": "C122 1.45, C124 1.45, Mo112 2.14"}, "bader_charges_e": {"Mo112": 1.9, "C115": 0.12, "H120": 0.33, "N123": -1.14}, "gap_eV": {"r²SCAN+rVV10": 1.68, "HSE06-D3(BJ)": 3.03}, "dipole_e_Å": 0.36, "other_bonds_since_the_reactants": "O105–Mo112 formed"}, {"state": "the path's end", "is": "a minimum", "energy_eV": 0.55, "lengths_Å": {"H120–N123": 1.01, "Mo112–C115": 2.15, "C115–H120": 2.41, "Mo112–N123": 2.26}, "bonded_neighbours_Å": {"Mo112": "N114 1.93, N132 1.99, N123 2.26, O98 2.00, O105 2.43, C115 2.15", "C115": "H121 1.10, H119 1.10, N114 1.39, Mo112 2.15", "H120": "N123 1.01", "N123": "H120 1.01, C122 1.47, C124 1.48, Mo112 2.26"}, "bader_charges_e": {"Mo112": 1.78, "C115": 0.22, "H120": 0.38, "N123": -1.03}, "gap_eV": {"r²SCAN+rVV10": 1.6, "HSE06-D3(BJ)": 2.78}, "dipole_e_Å": 0.36, "other_bonds_since_the_reactants": "O105–Mo112 formed"}, {"state": "the surface after the step", "is": "a minimum", "lengths_Å": {"Mo112–C115": 2.11}, "stiff_vibrations_per_cm": [1496, 2977, 3050], "bonded_neighbours_Å": {"Mo112": "N114 1.89, N132 1.98, O98 1.96, C115 2.11", "C115": "H121 1.09, H119 1.10, N114 1.41, Mo112 2.11"}, "bader_charges_e": {"Mo112": 1.81, "C115": 0.18}, "moments_muB": {"cell": 2.0, "Mo112": 1.79}, "gap_eV": {"r²SCAN+rVV10": 2.24, "HSE06-D3(BJ)": 3.47}, "band_edges_from_the_vacuum_eV": {"r²SCAN+rVV10": {"highest_filled": -4.24, "lowest_empty": -2.0}, "HSE06-D3(BJ)": {"highest_filled": -5.03, "lowest_empty": -1.56}}, "dipole_e_Å": 0.3}, {"state": "the leaving gas", "is": "a molecule of C₂H₇N", "lengths_Å": {"H120–N123": 1.01}, "bonded_neighbours_Å": {"H120": "N123 1.01", "N123": "H120 1.01, C122 1.45, C124 1.45"}, "bader_charges_e": {"H120": 0.34, "N123": -1.03}, "homo_lumo_gap_eV": {"r²SCAN+rVV10": 5.15, "HSE06-D3(BJ)": 5.6}}]}, "structures": {"about": "Positions in Å of the reacting groups and the atoms that hold them, with the vacuum along +z. The slab is periodic in its plane, so two bonded atoms may be printed a cell apart. The minima and saddles are r²SCAN+rVV10's.", "the path's start": "O98 1.66 11.25 13.79; O105 4.61 11.57 14.15; Mo112 2.31 11.68 15.58; N114 3.32 10.73 16.95; C115 2.78 10.52 18.29; H119 3.42 10.99 19.05; H120 1.78 10.93 18.38; H121 2.74 9.44 18.53; C122 -0.57 12.30 16.05; N123 0.55 11.41 16.28; C124 0.09 10.04 16.47; H125 -1.29 12.26 16.88; H126 -0.23 13.33 15.93; H127 -1.11 12.01 15.14; H128 -0.58 9.97 17.34; H129 0.93 9.37 16.62; H130 -0.48 9.70 15.59; N132 2.60 13.62 15.95", "the saddle": "O98 1.61 11.36 13.76; O105 4.59 11.55 14.14; Mo112 2.49 11.54 15.50; N114 3.72 10.65 16.65; C115 2.78 10.93 17.68; H119 3.11 11.65 18.44; H120 1.54 11.28 17.16; H121 2.35 10.03 18.14; C122 -0.51 12.17 15.89; N123 0.51 11.21 16.24; C124 0.07 9.85 16.01; H125 -1.44 11.97 16.44; H126 -0.19 13.18 16.12; H127 -0.75 12.13 14.82; H128 -0.83 9.63 16.60; H129 0.85 9.14 16.31; H130 -0.18 9.66 14.96; N132 2.67 13.47 15.94", "the path's end": "O98 1.57 11.30 13.80; O105 4.57 11.55 14.13; Mo112 2.58 11.58 15.51; N114 3.86 10.64 16.61; C115 2.88 10.96 17.55; H119 3.16 11.68 18.33; H120 0.54 11.43 17.21; H121 2.27 10.13 17.93; C122 -0.57 12.22 15.70; N123 0.45 11.29 16.21; C124 0.01 9.89 16.00; H125 -1.56 11.99 16.10; H126 -0.30 13.24 15.97; H127 -0.60 12.14 14.61; H128 -0.96 9.70 16.47; H129 0.76 9.21 16.40; H130 -0.09 9.72 14.93; N132 2.67 13.51 15.97"}, "notes_on_the_results": {"doubts": ["The total spin changes between the path's end and the products apart. The crossing between the spin states wasn't calculated, and may lie higher or slow the step.", "The single point of the path's start has a force of 0.19 eV/Å, where the run that made its structure had 0.03."]}, "run_times": ["search for the lowest product with the learned potential PET-MAD and D3(BJ), 2 runs (139 to 149 atoms): 749 to 895 s each on 16 vCPUs (AMD EPYC).", "first guesses at the step's saddles with the learned potential PET-MAD and D3(BJ), 2 runs (139 to 149 atoms): 759 to 903 s each on 16 vCPUs (AMD EPYC).", "relaxations with a learned potential, and not DFT, 2 runs (129 to 139 atoms): 25 to 50 s each on one shared H100.", "checks of the proposed structures with the learned potential PET-MAD and D3(BJ), 3 runs (139 to 149 atoms): 99 to 560 s each on 8 vCPUs (AMD EPYC, Intel Xeon).", "r²SCAN+rVV10 relaxation in our DFT code, with the learned potential PET-MAD choosing the steps, 22 runs (112 to 139 atoms): 32 to 648 s each on 16 vCPUs (AMD EPYC, Intel Xeon).", "r²SCAN+rVV10 single point in our DFT code, with a search for lower electronic states, 25 runs (112 to 139 atoms): 43 to 1,073 s each on 16 vCPUs (AMD EPYC, Intel Xeon, Intel Xeon 6975P-C).", "r²SCAN+rVV10 relaxation of a molecule in our DFT code, with the learned potential PET-MAD choosing the steps (37 atoms): 210 s on 16 vCPUs (Intel Xeon).", "r²SCAN+rVV10 single point of a molecule in our DFT code, with a search for lower electronic states (37 atoms): 147 s on 16 vCPUs (AMD EPYC).", "search for the step's paths with the learned potential PET-MAD and D3(BJ) (139 atoms): 4,019 s on 16 vCPUs (AMD EPYC).", "searches for saddles and their ends with a learned potential, and not DFT, 3 runs (139 atoms): 27 to 187 s each on one shared H100.", "turning groups about their bonds, with no energies: 5 s on 4 vCPUs (AMD EPYC).", "r²SCAN+rVV10 search for saddles and their ends in our DFT code, with the learned potential PET-MAD choosing the steps (139 atoms): 6,360 s on 16 vCPUs (Intel Xeon).", "r²SCAN+rVV10 relaxation of a molecule in our DFT code, with the learned potential PET-MAD choosing the steps, 2 runs (10 atoms): 17 to 98 s each on 8 vCPUs (AMD EPYC, Intel Xeon).", "r²SCAN+rVV10 single point of a molecule in our DFT code, with a search for lower electronic states, 2 runs (10 atoms): 19 s each on 8 vCPUs (AMD EPYC).", "rev-vdW-DF2 single point of a molecule in our DFT code, with a search for lower electronic states (10 atoms): 37 s on 8 vCPUs (Intel Xeon).", "RPBE single point of a molecule in our DFT code, with a search for lower electronic states (10 atoms): 20 s on 8 vCPUs (Intel Xeon).", "HSE06-D3(BJ) single point of a molecule in our DFT code, with a search for lower electronic states (10 atoms): 43 s on 8 vCPUs (Intel Xeon).", "ωB97M-V single point of a molecule in our DFT code, with a search for lower electronic states (10 atoms): 119 s on 8 vCPUs (Intel Xeon).", "rev-vdW-DF2 single point in our DFT code, with a search for lower electronic states (139 atoms): 214 s on 16 vCPUs (AMD EPYC).", "RPBE single point in our DFT code, with a search for lower electronic states (139 atoms): 193 s on 16 vCPUs (Intel Xeon 6975P-C).", "HSE06-D3(BJ) single point in our DFT code, with a search for lower electronic states (139 atoms): 1,323 s on 16 vCPUs (AMD EPYC).", "ωB97M-V single point in our DFT code, with a search for lower electronic states (139 atoms): 5,472 s on 16 vCPUs (Intel Xeon).", "rev-vdW-DF2 single points on 3 structures in our DFT code, with a search for lower electronic states (139 atoms): 724 s on 16 vCPUs (Intel Xeon).", "RPBE single points on 3 structures in our DFT code, with a search for lower electronic states (139 atoms): 261 s on 16 vCPUs (Intel Xeon).", "HSE06-D3(BJ) single points on 3 structures in our DFT code, with a search for lower electronic states (139 atoms): 5,381 s on 16 vCPUs (Intel Xeon).", "ωB97M-V single points on 3 structures in our DFT code, with a search for lower electronic states (139 atoms): 182 s on one H100.", "r²SCAN+rVV10 force constants by finite differences in our DFT code, 4 runs (129 to 139 atoms): 1,288 to 2,889 s each on 16 vCPUs (Intel Xeon).", "r²SCAN+rVV10 force constants by finite differences in our DFT code (10 atoms): 427 s on 8 vCPUs (Intel Xeon).", "single points of a molecule or a capped cluster in HSE06-D3(BJ), ωB97M-V, r²SCAN+rVV10, in a triple-zeta basis, in our DFT code, 4 runs (10 to 27 atoms): 16 to 274 s each on 8 vCPUs (Intel Xeon).", "CCSD(T) of a molecule or a capped cluster in a triple-zeta basis, with MP2 in a quadruple-zeta one, in our DFT code, 3 runs (27 atoms): 454 to 1,103 s each on 32 vCPUs (AMD EPYC, Intel Xeon).", "CCSD(T) of a molecule or a capped cluster in a triple-zeta basis, with MP2 in a quadruple-zeta one, in our DFT code (10 atoms): 42 s on 8 vCPUs (AMD EPYC)."]}